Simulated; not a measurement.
{"formula": "SmIr2Si2", "space_group": "I4/mmm", "property": "thermal expansion", "method": {"name": "the quasi-harmonic approximation to first order (Grüneisen's relation), by finite displacements in r²SCAN", "program": "Our DFT code for the forces and stresses, with our own scripts for the phonons and their sums", "known_error": "In our test of r²SCAN on 24 metals, mostly elements, the mean coefficient near 300 K was typically 10% from the measured one, and nine in ten were within 27%, while along an axis r²SCAN and PBEsol differed by up to 7 × 10⁻⁶/K in seven metals, and by 17 in a layered one."}, "notes": ["The phonons are frozen waves at 3 special wavevectors, in supercells of up to 10 atoms, with the crystal pulled and pushed by up to 0.8%.", "The modes and the stiffness are kept as at 0 K, so above 300 K a real crystal's coefficient usually rises further than these do.", "The full quasi-harmonic approximation, which lets the crystal soften as it swells and here, as a simplification, takes each frequency as a straight line in the strain, is no surer than the first order.", "The middle third of the modes may mix unlike ones, so its mean frequency may be that of none of them.", "In our test, a finer set of wavevectors typically moved the Grüneisen parameter of a group of modes by under 0.1, but by up to 0.4, and its mean frequency by up to 6%.", "The listed modes are at the volume of 0 K, and their Grüneisen parameters are for pressure from all sides. A single mode's is less sure than a group's, above all at a low frequency.", "In a metal the axes are much less sure than their mean.", "Left out are defects, melting and other changes of phase, and any anharmonicity beyond the modes' shift with strain.", "A mean coefficient is over the directions, and at one temperature unless a range is named. The bulk moduli are Reuss's bound. Those at 0 and 300 K are the static lattice's at those temperatures' volumes, so they have only the softening that comes from swelling. The modes are grouped by frequency, and their Grüneisen parameters are weighted by heat capacity. Those, the thermal pressures and any compliances are at the volume of 0 K with zero-point motion, and the mean coefficient is the thermal pressure over three times the modulus there.", "Wavevectors q are in the reciprocal axes of the conventional cell.", "Our tests of these vibrations against measurement had no crystal with a partly filled 4f shell in the core.", "The values leave out spin–orbit coupling.", "The remaining notes are on the crystal's structure and ground state.", "Sm is calculated as trivalent, with its 4f electrons held in the core, so their moment and levels are left out. Its PAW file is pslibrary's, regenerated with an added f projector that was set by agreement with VASP.", "The ground state's values with spin–orbit coupling are our DFT code's without it, plus the changes that VASP finds in r²SCAN, since our DFT code can't add it with our PAW files that hold 4f electrons in the core."], "caution": "The crystal's structure or ground state is in some doubt; see the notes after the results.", "structure": {"cell": {"a": 4.084, "c": 10.049}, "sites": [["Sm", "2a", 0, 0, 0], ["Ir", "4d", 0, 0.5, 0.25], ["Si", "4e", 0, 0, 0.3759]], "relaxed_in": "r²SCAN", "starting_structure": "a calculated one from the Materials Project"}, "values": {"mean_linear_expansion_at_300_K_1e-6_per_K": 7.0, "expansion_by_axis_at_300_K_1e-6_per_K": {"a": 6.3, "b": 6.3, "c": 8.5}, "thermal_pressure_by_axis_at_300_K_MPa_per_K": {"a": 3.8, "b": 3.8, "c": 3.6}, "compliances_at_0_K_per_TPa": {"S11 + S12": 2.5, "S13": -0.88, "S33": 4.17}, "mean_linear_expansion_by_temperature_1e-6_per_K": {"100 K": 4.3, "200 K": 6.3, "300 K": 7.0, "400 K": 7.3, "500 K": 7.5, "700 K": 7.6, "1000 K": 7.6, "1300 K": 7.6}, "mean_linear_expansion_from_300_to_1000_K_1e-6_per_K": 7.5, "fully_quasi_harmonic_expansion_at_300_K_1e-6_per_K": 7.3, "mean_gruneisen_parameter_at_300_K": 1.67, "mean_frequency_by_third_of_the_modes_cm-1": {"lowest": 103, "middle": 185, "highest": 368}, "gruneisen_parameter_by_third_of_the_modes": {"lowest": 1.9, "middle": 1.6, "highest": 1.6}, "part_of_mean_expansion_by_third_of_the_modes_1e-6_per_K": {"lowest": 2.9, "middle": 2.3, "highest": 1.9}, "thermal_pressure_at_300_K_MPa_per_K": 3.7, "zero_point_swelling_percent_of_volume": 0.35, "volume_at_300_K_Å3_per_atom": 16.89, "density_at_300_K_g_per_cm3": 11.62, "static_bulk_modulus_GPa": 179, "bulk_modulus_at_0_K_GPa": 177, "bulk_modulus_at_300_K_GPa": 173, "heat_capacity_at_constant_pressure_at_300_K_J_per_K_mol_atoms": 22.8, "specific_heat_at_300_K_J_per_g_K": 0.193, "electrons_part_of_heat_capacity_J_per_K_mol_atoms": 0.2, "calculated_wavevectors": [{"at": "q = (0, 0, 1)", "percent_of_zone": 25.0, "modes_as_cm-1_and_gruneisen_parameter": [[78, 1.5], [78, 1.5], [97, 2.2], [97, 2.2], [110, 2.7], [118, 2.5], [130, 1.7], [168, 1.3], [168, 1.3], [347, 1.41], [347, 1.41], [351, 1.5], [351, 1.5], [355, 2.83], [385, 0.84]]}, {"at": "q = (1/2, 0, 1/2)", "percent_of_zone": 50.0, "modes_as_cm-1_and_gruneisen_parameter": [[98, 1.4], [101, 1.9], [109, 2.0], [112, 2.3], [128, 1.5], [129, 2.2], [140, 1.6], [158, 1.3], [163, 1.7], [325, 1.36], [345, 1.49], [357, 1.31], [366, 1.21], [373, 1.86], [400, 2.02]]}, {"at": "q = (1/2, 1/2, 0)", "percent_of_zone": 25.0, "modes_as_cm-1_and_gruneisen_parameter": [[94, 1.3], [104, 2.3], [105, 2.0], [105, 1.8], [107, 1.3], [136, 1.3], [137, 1.3], [155, 1.5], [170, 2.22], [325, 1.44], [348, 1.48], [362, 1.2], [375, 3.02], [397, 1.11], [406, 0.84]]}]}, "ground_state": {"method": "r²SCAN", "program": "our DFT code", "energy_above_hull_meV_per_atom": 0, "magnetic_order_without_4f_moments": "none"}, "notes_on_the_results": {"notes": ["The wavevectors were chosen by the learned potential PET-OMat, which gives 7.4 × 10⁻⁶/K for the mean coefficient at 300 K, on a structure that the potential relaxed and DFT didn't. In our tests such a set typically missed a denser one's mean coefficient by 1%, and one time in ten by 4%, and an axis by three times as much.", "No mode at these wavevectors has a negative Grüneisen parameter.", "In DFT the crystal has no imaginary mode at the wavevectors that were calculated for these numbers, near the volume that zero-point motion gives it. The electrons are smeared by 0.25 eV, which can hide an instability that comes from states near the Fermi level. The crystal is stable throughout the zone in the learned potential PET-OMat, on a structure that the potential relaxed and DFT didn't.", "Sm keeps one valence at every temperature here, though in some real metals that changes, and the volume with it.", "The expansion and the heat capacity lack the part of the 4f electrons that are held in the core.", "A separate calculation of its harmonic spectrum, by frozen waves, found no imaginary mode at its own wavevectors.", "The remaining notes are on the crystal's structure and ground state.", "Learned potentials relaxed some other structures of this formula and put them higher, and DFT didn't calculate them, so one may still be lower."]}, "run_times": {"this_property": ["The learned potential PET-OMat, relaxation, and quasi-harmonic phonons in supercells (5-atom unit cell): 67 s on 4 vCPUs (AMD EPYC).", "Our DFT code, r²SCAN single point, 56 runs: from 9 s (5 atoms, 1,125 k-points) to 93 s (10 atoms, 180 k-points) on 4 vCPUs (Intel Xeon), summing to 40 min.", "Together these used 2.7 vCPU-hours."]}}